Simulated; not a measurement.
{"step": "Co(Me-amd)2* → Co(Me-amd)* + Me-amd*", "covered_by": "Co*, 32 in the cell, or 20.5 a nm²", "abbreviations": {"Me-amd": "N,N'-dimethylacetamidinate, C4H9N2"}, "face": "CoSi(100)", "about": "Part of a network of reactions for the thermal atomic layer deposition of CoSi on itself. The slab was cut from the crystal at rev-vdW-DF2's lattice (a = 4.419 Å), and is 7.5 Å thick, with its lowest 50% of atoms held and Co and Si outermost. In rev-vdW-DF2 it had the lowest surface energy, by only 1 to 3%, of 29 endings of 6 low-index faces that aren't polar, each in its smallest cell, at chemical potentials midway between those of the film's equilibria with its two neighbouring solids. In rev-vdW-DF2's tests of this slab with Cl, CO and an adatom, a finer k-mesh than the energies' moved an energy of adsorption by up to 0.008 eV (0.5%), a wider cell (where the site was the same) by 0.005 eV (0.3%), and more held layers by 0.01 eV (0.7%), where the percentages are of those energies' mean size. The clean slab has no moment in rev-vdW-DF2, but r²SCAN+rVV10 has a magnetic state that is 20 meV an atom lower, which isn't used.", "method": "Plane-wave PAW DFT in our DFT code. rev-vdW-DF2 made the structures and vibrations, from starts that learned potentials proposed, and r²SCAN+rVV10, optB88-vdW and RPBE are single points on those structures. optB88-vdW is close kin to rev-vdW-DF2, so their agreement shows little. RPBE has no dispersion, so it binds large fragments too weakly, to the slab and to each other. A star marks what is adsorbed. Energies are electronic, with no zero-point energy unless they say so. PET-MAD ran with D3 dispersion. The slab is Co64Si64, with its lowest 64 atoms held, in a cell of 1.56 nm² by 27.5 Å, with a dipole correction. Its k-mesh is 2×2 shifted for structures and 2×2 shifted for energies, which are extrapolated from a Gaussian smearing of 0.2 eV. Each energy had a search for lower electronic states. rev-vdW-DF2's also tested for a magnet, and the other methods have spin only where it found one. In a bond or a structure the slab's atoms are marked (s) and the layer's (l), and z is from the slab's highest atom under the layer alone. Atoms count as bonded within 1.22 times the sum of their covalent radii plus 0.1 Å, and hollows of different stacking aren't told apart. Wavenumbers are with the slab held still, so by the reduced mass the stretch of a bond to one of its atoms is too low, by up to about half where that atom is much the lighter. The layer is held still too, so the stretch of a heavy atom's bond to one of its light atoms can be several times too low. The layer serves as the surface. Its atoms stay near their places in the lowest arrangement found in which all touch the slab, and none of the slab's moves by over about 1.8 Å. Each energy is taken against that layer alone. Whatever the equation names is added to the whole layer. Whether such a layer would form, or last at a process's temperature, isn't tested here. Each reactant and product is at its lowest found, in a cell of its own with the whole layer.", "the_layer_alone_in_rev-vdW-DF2": {"copies_by_their_bonds": {"Co to 1 Co and 1 Si": 16, "Co to 2 Co and 3 Si": 8, "Co to 3 Co and 2 Si": 8}, "contacts_of_bonding_length_between_copies": {"Co–Co": 96}}, "search": "The learned potential PET-MAD began 32 scans, and refined the lowest. Another search began from a low pose of Co(Me-amd)2* that DFT had relaxed, and DFT also tried pulling that apart. DFT tried only the lowest few paths, and a lower one may exist. Moves between sites are taken to be faster than the step.", "known_errors": ["Against 15 barriers of small molecules on Ru, Rh, Ir and NiAl, derived from measurements (three are those of functionals that match molecular beams, one of them RPBE), the mean absolute error was 0.41 eV (46% of the mean size) in rev-vdW-DF2, 0.50 (55%) in r²SCAN+rVV10, 0.35 (39%) in optB88-vdW and 0.16 (18%) in RPBE. On average rev-vdW-DF2 put the 7 from the gas 0.56 eV (77%) too low, the 5 splittings on the surface 0.29 eV (31%) too low and the 3 recombinations 0.28 eV (22%) too high. In rev-vdW-DF2, 29 differences between them of over 0.2 eV (0.87 on average) were 58% off, and 86% had the right sign. So rev-vdW-DF2 missed our pass mark (0.2 eV and 25%, with differences under 50% off and 85% right in sign). RPBE met it. Trends between faces are barely tested. No measured case had a halogen, a precursor or a large ligand, or was on Mo or a silicide.", "In all 26 whole reactions that were checked against tabulated enthalpies (of metal halides, carbonyls and RuO₄), all four methods put the way from the gaseous precursor to the film too far uphill, by a mean 1.6 to 1.9 eV a molecule (47% to 57% of the mean size). Their spread doesn't show this error, and how it's shared among the steps is unknown.", "That check is of clean faces. Among spectators only two values were checked, water's binding among O on Ru and CO's barrier to burning among O on Rh (with 0.44 of a layer, against the measured 0.5), and the mean absolute error was 0.18 eV (20% of the mean size) in rev-vdW-DF2, 0.33 (37%) in r²SCAN+rVV10, 0.18 (21%) in optB88-vdW and 0.27 (30%) in RPBE. These are too few for a pass.", "A lower arrangement may exist. A fragment that is no step's reactant has seldom had such a start.", "Of 161 random states and tops on covered faces, a search twice as long from another seed found one lower by over 0.1 eV for 29 (18%), by 1.12 eV at most, and only a higher one for 25. It found one for 1 of the 2 that had none.", "In 14 random cases with no spin in the narrower cells, VASP's r²SCAN+rVV10 gave the saddles' heights over their two ends within 0.008 eV of this program's on average (1.0% of their mean size), and 0.04 eV at worst."], "outcome": "The top is a saddle that was converged on DFT's forces, with a negative curvature along its mode. DFT relaxations from its two sides gave the structures before and after it. Those could stop at 0.05 eV/Å, so either may be a shelf and no true minimum.", "top_above_the_reactants_eV": {"covered": {"r²SCAN+rVV10": 1.56, "optB88-vdW": 1.64, "RPBE": 1.76}}, "top_above_the_free_molecule_eV": {"covered": {"optB88-vdW": -3.81, "RPBE": -0.91, "signs": "agree"}, "clean": {"rev-vdW-DF2": -3.29, "optB88-vdW": -3.32, "RPBE": -0.67}}, "rates": {"about": "By transition-state theory, at kT/h over the highest in free energy of the top and the two sides, with no tunnelling, diffusion or count of equivalent paths. Where two fragments meet, a constant is per site, and is to be multiplied by both coverages. The adsorbate's atoms vibrate harmonically on a rigid slab, with imaginary modes and those under 50 cm⁻¹ raised to that, which understates the entropy of what is loosely bound. They leave out the layer's own vibrations and the entropy of its arrangements. The products apart have no energy here, so no rise to them is counted.", "°C": [200, 300, 400], "forward": {"rev-vdW-DF2_zero_point_change_to_the_top_eV": -0.09, "rev-vdW-DF2_prefactor_over_the_top_at_300_°C_per_s": "1.8e+12", "log10_rate_constant_per_s": {"rev-vdW-DF2": [-3.8, -1.0, 1.0], "r²SCAN+rVV10": [-3.4, -0.7, 1.3], "optB88-vdW": [-4.3, -1.4, 0.7], "RPBE": [-5.6, -2.5, -0.3], "range": [2.2, 1.8, 1.6], "range_without_RPBE": [0.9, 0.7, 0.6]}}, "from_the_gas": {"about": "Of an ideal gas that is trapped at every collision, and then either leaves or takes this step, on 15 sites a nm².", "collisions_per_site_and_s_at_10_Pa": [5300.0, 4800.0, 4500.0], "log10_chance_per_collision": {"rev-vdW-DF2": [0.0, 0.0, 0.0], "optB88-vdW": [0.0, 0.0, 0.0], "RPBE": [-0.9, -2.4, -3.5], "range": [0.9, 2.4, 3.5], "range_without_RPBE": [0.0, 0.0, 0.0]}}}, "in_rev-vdW-DF2": {"apart": {"Co(Me-amd)2*": "Co to 5 Co; N to 1 Co (×4)"}, "along_the_path": {"before": {"eV_against_the_top_on_the_structures_mesh": -0.85, "parting_Co1–N12_Å": 2.02, "bonded": "Co to 5 Co; N to 1 Co (×4); C to 1 Co"}, "top": {"eV_against_the_top_on_the_structures_mesh": 0.0, "parting_Co1–N12_Å": 3.51, "bonded": "Co to 5 Co; N to 1 Co (×3); N to 2 Co; C to 1 Co"}, "after": {"eV_against_the_top_on_the_structures_mesh": 0.0, "parting_Co1–N12_Å": 3.59, "bonded": "Co to 5 Co; N to 1 Co (×3); N to 2 Co; C to 1 Co"}}, "at_the_top": {"bonds_to_the_slab_Å": {"Co1–Co(l)": [2.23, 2.39, 2.41, 2.66, 2.75], "N6–Co(l)": [1.9], "N12–Co(l)": [2.03, 2.28], "N21–Co(l)": [1.99], "C22–Co(l)": [2.11], "N27–Co(l)": [1.9]}, "own_bonds_Å": {"C2–N6": 1.46, "N6–C7": 1.32, "C7–C8": 1.51, "C7–N12": 1.36, "N12–C13": 1.47, "Co1–N21": 2.06, "C17–N21": 1.46, "N21–C22": 1.38, "C22–C23": 1.5, "Co1–N27": 2.08, "C22–N27": 1.42, "N27–C28": 1.46}, "bader_charge_e": -0.7, "bader_charges_e": {"Co1": 0.44, "C2": 0.33, "N6": -1.12, "C7": 0.99, "C8": 0.01, "N12": -1.09, "C13": 0.29, "C17": 0.33, "N21": -1.09, "C22": 0.67, "C23": 0.02, "N27": -1.04, "C28": 0.32}, "work_function_eV": {"the_layer_alone": 5.01, "with_it": 3.58}, "moment_of_the_cell_μB": {"the_layer_alone": 54.99, "with_it": 54.93}, "wavenumbers_cm-1": "27 58 63 81 86 92 98 106 132 145 161 187 192 195 206 210 218 226 233 239 248 279 280 293 318 327 334 386 421 502 507 523 530 568 608 737 801 888 943 990 998 1018 1018 1055 1070 1074 1077 1087 1095 1114 1123 1124 1133 1235 1321 1332 1350 1352 1366 1375 1384 1391 1396 1406 1409 1413 1420 1422 1427 1433 1437 1438 1454 1485 1498 2654 2874 2876 2876 2903 2906 2922 2930 2942 2950 2964 2964 2986 2999 3015 3016 3031 3058", "structure_Å": "Co1 0.00 0.00 3.40; C2 4.61 1.10 4.83; H3 4.91 0.13 4.42; H4 5.48 1.78 4.75; H5 4.34 0.97 5.89; N6 3.48 1.61 4.05; C7 2.78 2.63 4.51; C8 3.16 3.36 5.77; H9 4.22 3.21 6.00; H10 2.98 4.43 5.67; H11 2.57 3.00 6.63; N12 1.70 3.05 3.78; C13 0.85 4.05 4.44; H14 -0.16 4.09 3.95; H15 0.60 3.76 5.48; H16 1.28 5.07 4.44; C17 -2.92 0.28 4.96; H18 -3.89 -0.24 4.88; H19 -2.63 0.35 6.02; H20 -3.06 1.31 4.57; N21 -1.87 -0.36 4.19; C22 -1.62 -1.72 4.27; C23 -2.47 -2.69 5.03; H24 -2.27 -3.72 4.69; H25 -2.25 -2.63 6.11; H26 -3.54 -2.49 4.88; N27 -0.24 -1.95 4.05; C28 0.47 -2.83 4.98; H29 0.34 -2.48 6.02; H30 1.54 -2.80 4.73; H31 0.12 -3.87 4.92; Co(l) -2.22 -1.05 2.35; Co(l) 0.81 1.99 2.30; Co(l) 1.68 -0.52 1.28; Co(l) -0.59 0.42 1.29; Co(l) 0.12 -2.06 2.19; Co(l) 3.24 1.08 2.24; Co(l) 2.46 3.50 1.68"}}, "notes": ["Each method takes the free molecule at its own lowest spin, with 1 unpaired electron in rev-vdW-DF2, but 3 in r²SCAN+rVV10. On the surface they all began from rev-vdW-DF2's spin, so one that favours another may bind it too weakly, by up to several tenths of an eV.", "On the clean face, the reactants are still whole on both sides of the saddle, so it only changes how they're bound. ", "The two faces' tops are bound in unlike ways, so their difference includes a change of path."], "doubts": ["Some of these results are doubtful; see the notes after them."], "notes_on_the_results": {"doubts": ["Co(Me-amd)2* has a moment, but r²SCAN+rVV10 would make the whole slab a magnet. So that method ran without spin, and its energy includes rev-vdW-DF2's change with spin, of -6.15 eV.", "Co(Me-amd)2* has a moment in RPBE that differs from rev-vdW-DF2's by over 2 μB, so that energy may include the slab's own magnetism.", "Co(Me-amd)2* on the clean face has a moment, but r²SCAN+rVV10 would make the whole slab a magnet. So that method ran without spin, and its energy includes rev-vdW-DF2's change with spin, of -0.06 eV.", "On a rigid slab the saddle has no imaginary mode, so its lowest one is left out of the rates.", "The top has a moment, but r²SCAN+rVV10 would make the whole slab a magnet. So that method ran without spin, and its energy includes rev-vdW-DF2's change with spin, of -6.01 eV.", "The top has a moment in RPBE that differs from rev-vdW-DF2's by over 2 μB, so that energy may include the slab's own magnetism.", "The layer alone has a moment, but r²SCAN+rVV10 would make the whole slab a magnet. So that method ran without spin, and its energy includes rev-vdW-DF2's change with spin, of -6.51 eV.", "The clean face's top has a moment, but r²SCAN+rVV10 would make the whole slab a magnet. So that method ran without spin, and its energy includes rev-vdW-DF2's change with spin, of -0.05 eV."]}, "run_times": ["a search for a fragment's layers with the learned potential PET-MAD (165 atoms): 9,446 s on 16 vCPUs (AMD EPYC).", "anneals by molecular dynamics, and relaxations with a learned potential, and not DFT (160 atoms): 124 s on one shared H100.", "relaxations with a learned potential, and not DFT (160 atoms): 2 s on one shared H100.", "rev-vdW-DF2 relaxation of a slab in our DFT code, 4 runs (160 atoms): 483 to 549 s each on 16 vCPUs (AMD EPYC).", "rev-vdW-DF2 single point on a slab in our DFT code, with a search for lower electronic states, 6 runs (160 to 191 atoms): 83 to 1,157 s each on 16 vCPUs (AMD EPYC, Intel Xeon).", "a search for a fragment's poses with the learned potential PET-MAD (191 atoms): 3,708 s on 16 vCPUs (AMD EPYC).", "a search for a step's saddles with the learned potential PET-MAD, 2 runs (191 atoms): 4,380 to 4,498 s each on 16 vCPUs (AMD EPYC, Intel Xeon).", "rev-vdW-DF2 search for a saddle and its ends in our DFT code, with the learned potential PET-MAD choosing the steps, 3 runs (191 atoms): 9,090 to 30,760 s each on 16 vCPUs (AMD EPYC, Intel Xeon).", "r²SCAN+rVV10 single point on a slab in our DFT code, with a search for lower electronic states, 2 runs (160 to 191 atoms): 435 to 569 s each on 16 vCPUs (Intel Xeon).", "optB88-vdW single point on a slab in our DFT code, with a search for lower electronic states, 2 runs (160 to 191 atoms): 608 to 2,518 s each on 16 vCPUs (AMD EPYC).", "RPBE single point on a slab in our DFT code, with a search for lower electronic states, 2 runs (160 to 191 atoms): 1,016 to 3,384 s each on 16 vCPUs (AMD EPYC, Intel Xeon).", "rev-vdW-DF2 relaxation of a held top in our DFT code, with the learned potential PET-MAD choosing the steps (191 atoms): 992 s on 16 vCPUs (Intel Xeon).", "rev-vdW-DF2 force constants of an adsorbate by finite differences in our DFT code, 6 runs (191 atoms): 2,253 to 9,040 s each on 16 vCPUs (AMD EPYC, Intel Xeon)."]}